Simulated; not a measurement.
{"molecule": "InMeBr2", "what": "The cross section and rate for the ionisation of dibromo(methyl)indium by electrons, with its polarisability, in the gas", "formula": "CH3Br2In", "ligands": {"Me": "methyl"}, "about": "Each species is calculated as one molecule in vacuum, in its lowest form found. Molecules are chosen to fill series, and some have never been made.", "series": ["The ions of MMeBr2, in the gas", "The ions of InBr2X, in the gas", "The ions of InMeX2, in the gas", "The ions of InMe₃₋ₙBrₙ, in the gas", "The ions of InMeBrₙ, in the gas"], "method": {"structure": "The lowest form found of the neutral, a singlet, from starts that the learned potential OrbMol-v2 proposed. It was relaxed in ωB97X-D3(BJ), in PySCF.", "cross_section": "The binary-encounter-Bethe (BEB) model of Kim and Rudd (Phys. Rev. A 50, 3954), a formula with no fitted constant, on the binding and kinetic energies of Hartree–Fock orbitals from PySCF 2.15.1. Those are in def2-TZVP. The level with the largest share (96%) of the orbital that ωB97X-D3(BJ)'s ion lacks is moved to ωB97M-V's vertical ionisation energy, as is any that lies above that, and the others keep Hartree–Fock's energies, which are often too deep. The rates depend strongly on those levels, so they're rougher than the peak. It's the total over all the ions that a collision gives, but leaves out excitation followed by autoionisation. Orbitals of like energies are listed together. Atoms beyond Ne have that basis uncontracted, and SBKJC core potentials, after Huo and Kim (Chem. Phys. Lett. 319, 576). Ionisation from those cores is left out.", "on_G₀W₀'s_levels": "The same sum, on ωB97X-D3(BJ)'s orbitals in that basis, with their binding energies from PySCF's G₀W₀ (density-fitted, by analytic continuation), and with no level moved. Each estimates a band of the photoelectron spectrum, without spin–orbit coupling, though beyond about 20 eV a real band often breaks up into satellites. Levels that DFT puts deeper than 40 eV only keep DFT's energies, and are marked so. A level's make-up is Löwdin's, in the free atoms' orbitals.", "dipole_and_polarisability": "ωB97M-V without its VV10 term, in PySCF, with all electrons in x2c-TZVPPall and diffuse functions. The polarisability is the electronic part alone, from the dipole in small static fields."}, "checks_against_measurements": ["On 13 measured peak cross sections of main-group molecules (etchants, CO2 and halides of Si, Ga, Ge and Sn), BEB on Hartree–Fock's levels is off by a mean of 1.54 Å² (20.6%), and it misses the limits that were set beforehand (20% in values, 50% in their differences, and 85% of those with the right sign). Its mean signed error is -9.8%, and its largest is 3.71 Å². Its differences between related molecules are 38% off, and 10 of the 11 that are clearly not zero have the right sign. On those 13, BEB on G₀W₀'s levels is off by 22.7%, and misses the limits too. On 7 more (alcohols, oxides of nitrogen and C2H2), which are too few to judge, the two are off by 12.5% and 20.6%, or 16.1% and 19.5% with a rough value for SiMe4.", "The rates, and the cross sections away from the peak, aren't checked.", "On 240 measured photoelectron bands up to 20 eV, of 50 small closed-shell molecules with no metal (matched in order), G₀W₀ is off by a mean of 0.24 eV (1.6%) and at most 1.0 eV, which passes the limit of 3% that was set beforehand. On 58 measured first bands of closed shells, many with heavy atoms, G₀W₀ is off by a mean of 0.15 eV (1.3%) and at most 0.5 eV, which passes the limit of 3% that was set beforehand. Radicals' aren't checked.", "On 16 measured polarisabilities (of hydrides, halides, three metallocenes and OsO4), ωB97M-V is off by a mean of 0.31 Å³ (3.6%), which passes the limit of 6% that was set beforehand, as do its trends. It had no case like this one, so this counts as unchecked."], "vertical_ionisation_energy_eV": {"ωB97M-V": 10.21, "PBE0-D3(BJ)": 9.82, "r²SCAN-D4": 9.62, "B2GP-PLYP-D3(BJ)": 10.17, "CCSD(T)": 10.22}, "Hartree–Fock_orbitals_[binding_eV,kinetic_eV,electrons]": [[10.8, 25.1, 2, "moved to the ionisation energy"], [11.1, 18.8, 4], [11.6, 17.0, 2], [12.1, 20.4, 4], [14.9, 19.9, 2], [15.8, 26.1, 4], [25.7, 40.0, 2], [26.9, 34.7, 2], [27.4, 29.0, 2], [29.4, 119.7, 6], [29.7, 103.6, 4], [98.7, 89.6, 6], [146.0, 59.7, 2], [306.0, 435.9, 2]], "BEB_cross_section_Å²": {"12 eV": 0.569, "15 eV": 2.78, "20 eV": 6.39, "30 eV": 10.7, "50 eV": 13.9, "70 eV": 14.4, "100 eV": 13.7, "200 eV": 10.7, "500 eV": 6.27, "1000 eV": 3.81}, "its_peak": {"eV": 67, "Å²": 14.4}, "BEB_rate_coefficient_for_Maxwellian_electrons_m³_per_s": {"kT = 2 eV": {"value": 4e-16, "with_the_methods'_highest_and_lowest_ionisation_energies": [4e-16, 4.5e-16]}, "kT = 3 eV": {"value": 3.4e-15, "with_the_methods'_highest_and_lowest_ionisation_energies": [3.4e-15, 3.7e-15]}, "kT = 5 eV": {"value": 2.2e-14, "with_the_methods'_highest_and_lowest_ionisation_energies": [2.2e-14, 2.3e-14]}, "kT = 10 eV": {"value": 1.1e-13, "with_the_methods'_highest_and_lowest_ionisation_energies": [1.1e-13, 1.1e-13]}}, "on_G₀W₀'s_levels": {"G₀W₀_levels_[binding_eV,kinetic_eV,electrons,make-up]": [[10.3, 25.3, 2, "72% Br 4p, 23% C 2p"], [10.5, 19.2, 4, "99% Br 4p"], [11.0, 17.3, 2, "90% Br 4p"], [11.5, 21.3, 4, "72% Br 4p"], [14.3, 20.7, 2, "41% Br 4p, 34% In 5s"], [14.9, 26.6, 4, "58% C 2p, 36% H 1s"], [22.7, 43.8, 2, "45% C 2s, 35% H 1s"], [23.3, 55.9, 2, "57% Br 4s, 35% In 4d"], [23.7, 54.2, 2, "56% Br 4s, 35% In 4d"], [25.6, 79.3, 4, "64% In 4d, 30% Br 4s"], [25.6, 108.2, 2, "88% In 4d"], [25.6, 121.2, 4, "100% In 4d"], [86.4, 89.8, 6, "100% In 4p", "DFT's"], [129.5, 60.5, 2, "99% In 4s", "DFT's"], [280.1, 435.5, 2, "99% C 1s", "DFT's"]], "BEB_cross_section_Å²": {"12 eV": 0.955, "15 eV": 3.43, "20 eV": 7.33, "30 eV": 12.0, "50 eV": 15.4, "70 eV": 15.8, "100 eV": 15.0, "200 eV": 11.7, "500 eV": 6.83, "1000 eV": 4.15}, "its_peak": {"eV": 66, "Å²": 15.8}, "BEB_rate_coefficient_for_Maxwellian_electrons_m³_per_s": {"kT = 2 eV": 5.2e-16, "kT = 3 eV": 4.2e-15, "kT = 5 eV": 2.6e-14, "kT = 10 eV": 1.2e-13}, "agreement": "Its first level, at 10.32 eV, is within 1% of ωB97M-V's vertical ionisation energy without its spin–orbit shift. Its peak is 10% above that on Hartree–Fock's levels, and its rate at kT = 3 eV is 23% above theirs."}, "in_ωB97M-V": {"dipole_moment_D": 3.21, "mean_polarisability_Å³": 14.0}, "atoms_in_ωB97X-D3(BJ)_Å": "In 0.000 0.000 0.000; C -1.090 -1.000 -1.519; H -1.983 -0.420 -1.756; H -0.475 -1.101 -2.412; H -1.394 -1.982 -1.158; Br 2.058 1.256 -0.398; Br -0.660 0.019 2.353", "run_times": ["ωB97X-D3(BJ) relaxations of a neutral species, with its vibrations, and its single points in four functionals and with spin–orbit coupling, and its ions at that structure, its Hartree–Fock orbitals and its dipole in small fields, in PySCF (7 atoms): 741 s on 8 vCPUs (AMD EPYC).", "ωB97X-D3(BJ) single points of a neutral and its cation, with the neutral's Hartree–Fock orbitals and G0W0 levels, in PySCF (7 atoms): 61 s on 4 vCPUs (AMD EPYC)."]}